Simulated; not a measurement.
{"series": "Ions by the loss of O from RuO2Iₙ, in the gas", "what_changes": "the number of I ligands, n", "about": "These values are gathered from the members' own records, and the series may have further members that aren't given here. A pair of members is compared in the methods that have both. The methods disagree on it if two put it in opposite orders, each by more than any stated margin, and it's otherwise too close to tell if one is within that margin. Signs are counted likewise. A percentage is null where the mean size is within the margin. Agreement between methods doesn't show that they're right.", "quantities": [{"quantity": "the threshold at 0 K of dissociative attachment, with the electron on what is lost, in eV", "methods_and_checks": ["A threshold is the least energy that an electron has to bring for the parts at rest, with no barrier or resonance calculated, and a negative one means that the step gives out energy. Single points in PySCF, in a triple-zeta basis with diffuse functions (quadruple zeta for CCSD(T)), on ωB97X-D3(BJ) structures, with a shared spin–orbit shift and, unless the value is vertical, zero-point energy. A member may never have been made. Each ion has the lowest form that any start reached. Other isomers weren't searched for, and may lie lower. Thresholds of attachment aren't checked against measurements."], "members": [{"member": "e⁻ + RuO2 → RuO + O⁻", "note": "ωB97M-V is 0.38 eV from CCSD(T) for this value, so the main value is unsure. CCSD(T) is unsure, since its triples move it by 0.91 eV for this value.", "ωB97M-V": 3.76, "PBE0-D3(BJ)": 3.59, "r²SCAN-D4": 3.67, "B2GP-PLYP-D3(BJ)": 4.2, "CCSD(T)": 4.13}, {"member": "e⁻ + RuO2I → RuOI + O⁻", "note": "ωB97M-V is 0.73 eV from CCSD(T) for this value, so the main value is unsure. CCSD(T) is unsure, since its triples move it by 1.00 eV for this value. Its own record has more doubts.", "ωB97M-V": 3.18, "PBE0-D3(BJ)": 3.4, "r²SCAN-D4": 3.89, "B2GP-PLYP-D3(BJ)": 4.14, "CCSD(T)": 3.91}, {"member": "e⁻ + RuO2I2 → RuOI2 + O⁻", "note": "The methods disagree on the spin of RuOI2: the triplet is lower in r²SCAN-D4, by up to 0.02 eV. The relaxed RuOI2 is taken as the singlet in every method. ωB97M-V is 0.53 eV from CCSD(T) for this value, so the main value is unsure. Its own record has more doubts.", "ωB97M-V": 2.34, "PBE0-D3(BJ)": 2.6, "r²SCAN-D4": 3.05, "B2GP-PLYP-D3(BJ)": 3.19, "CCSD(T)": 2.87}], "agreement": {"margin": 0.05, "all methods": {"on_each_member's_sign": {"agree": 3, "disagree": 0}, "on_each_pair's_order": {"agree": 2, "disagree": 1}}, "PBE0-D3(BJ) against ωB97M-V": {"on_each_member's_sign": {"agree": 3, "disagree": 0}, "on_each_pair's_order": {"agree": 3, "disagree": 0}, "mean_difference": 0.103, "mean_absolute_difference_as_percent_of_the_mean_size": 7.0, "mean_absolute_difference_in_changes_between_members_as_percent_of_their_mean_size": 30.3}, "r²SCAN-D4 against ωB97M-V": {"on_each_member's_sign": {"agree": 3, "disagree": 0}, "on_each_pair's_order": {"agree": 2, "disagree": 1}, "mean_difference": 0.443, "mean_absolute_difference_as_percent_of_the_mean_size": 16.3, "mean_absolute_difference_in_changes_between_members_as_percent_of_their_mean_size": 56.3}, "B2GP-PLYP-D3(BJ) against ωB97M-V": {"on_each_member's_sign": {"agree": 3, "disagree": 0}, "on_each_pair's_order": {"agree": 3, "disagree": 0}, "mean_difference": 0.75, "mean_absolute_difference_as_percent_of_the_mean_size": 24.2, "mean_absolute_difference_in_changes_between_members_as_percent_of_their_mean_size": 36.6}, "CCSD(T) against ωB97M-V": {"on_each_member's_sign": {"agree": 3, "disagree": 0}, "on_each_pair's_order": {"agree": 3, "disagree": 0}, "mean_difference": 0.543, "mean_absolute_difference_as_percent_of_the_mean_size": 17.6, "mean_absolute_difference_in_changes_between_members_as_percent_of_their_mean_size": 25.4}}}, {"quantity": "the threshold at 0 K of dissociative ionisation, in eV", "methods_and_checks": ["A threshold is the least energy that an electron has to bring for the parts at rest, with no barrier or resonance calculated, and a negative one means that the step gives out energy. Single points in PySCF, in a triple-zeta basis with diffuse functions (quadruple zeta for CCSD(T)), on ωB97X-D3(BJ) structures, with a shared spin–orbit shift and, unless the value is vertical, zero-point energy. A member may never have been made. Each ion has the lowest form that any start reached. Other isomers weren't searched for, and may lie lower. The check that follows covers only the members that are marked as within it. On 16 measured thresholds of dissociative ionisation (of halomethanes, three hydrides and three carbonyls), ωB97M-V is off by a mean of 0.25 eV (2.1%), which passes the limit of 3% that was set beforehand, as do its trends."], "members": [{"member": "e⁻ + RuO2 → RuO⁺ + O + 2 e⁻", "note": "The methods disagree on the spin of RuO⁺: the quartet is lower in PBE0-D3(BJ) and r²SCAN-D4, by up to 0.39 eV. The relaxed RuO⁺ is taken as the doublet in every method. ωB97M-V is 0.50 eV from CCSD(T) for this value, so the main value is unsure. Its own record has more doubts.", "ωB97M-V": 13.56, "PBE0-D3(BJ)": 13.77, "r²SCAN-D4": 14.3, "B2GP-PLYP-D3(BJ)": 14.01, "CCSD(T)": 14.05}, {"member": "e⁻ + RuO2I → RuOI⁺ + O + 2 e⁻", "note": "The methods disagree on the spin of RuOI⁺: the quintet is lower in r²SCAN-D4, by up to 0.09 eV. The relaxed RuOI⁺ is taken as the singlet in every method. ωB97M-V is 0.49 eV from CCSD(T) for this value, so the main value is unsure. Its own record has more doubts.", "ωB97M-V": 13.57, "PBE0-D3(BJ)": 13.72, "r²SCAN-D4": 14.28, "B2GP-PLYP-D3(BJ)": 14.3, "CCSD(T)": 14.06}, {"member": "e⁻ + RuO2I2 → RuOI2⁺ + O + 2 e⁻", "ωB97M-V": 12.87, "PBE0-D3(BJ)": 12.75, "r²SCAN-D4": 13.07, "B2GP-PLYP-D3(BJ)": 13.13, "CCSD(T)": 13.05}], "agreement": {"margin": 0.05, "all methods": {"on_each_member's_sign": {"agree": 3, "disagree": 0}, "on_each_pair's_order": {"agree": 2, "disagree": 0, "too_close_to_tell": 1}}, "PBE0-D3(BJ) against ωB97M-V": {"on_each_member's_sign": {"agree": 3, "disagree": 0}, "on_each_pair's_order": {"agree": 2, "disagree": 0, "too_close_to_tell": 1}, "mean_difference": 0.08, "mean_absolute_difference_as_percent_of_the_mean_size": 1.2, "mean_absolute_difference_in_changes_between_members_as_percent_of_their_mean_size": 47.1}, "r²SCAN-D4 against ωB97M-V": {"on_each_member's_sign": {"agree": 3, "disagree": 0}, "on_each_pair's_order": {"agree": 2, "disagree": 0, "too_close_to_tell": 1}, "mean_difference": 0.55, "mean_absolute_difference_as_percent_of_the_mean_size": 4.1, "mean_absolute_difference_in_changes_between_members_as_percent_of_their_mean_size": 77.1}, "B2GP-PLYP-D3(BJ) against ωB97M-V": {"on_each_member's_sign": {"agree": 3, "disagree": 0}, "on_each_pair's_order": {"agree": 2, "disagree": 0, "too_close_to_tell": 1}, "mean_difference": 0.48, "mean_absolute_difference_as_percent_of_the_mean_size": 3.6, "mean_absolute_difference_in_changes_between_members_as_percent_of_their_mean_size": 67.1}, "CCSD(T) against ωB97M-V": {"on_each_member's_sign": {"agree": 3, "disagree": 0}, "on_each_pair's_order": {"agree": 2, "disagree": 0, "too_close_to_tell": 1}, "mean_difference": 0.387, "mean_absolute_difference_as_percent_of_the_mean_size": 2.9, "mean_absolute_difference_in_changes_between_members_as_percent_of_their_mean_size": 44.3}}}, {"quantity": "the threshold at 0 K of dissociative attachment, with the electron on what remains, in eV", "methods_and_checks": ["A threshold is the least energy that an electron has to bring for the parts at rest, with no barrier or resonance calculated, and a negative one means that the step gives out energy. Single points in PySCF, in a triple-zeta basis with diffuse functions (quadruple zeta for CCSD(T)), on ωB97X-D3(BJ) structures, with a shared spin–orbit shift and, unless the value is vertical, zero-point energy. A member may never have been made. Each ion has the lowest form that any start reached. Other isomers weren't searched for, and may lie lower. Thresholds of attachment aren't checked against measurements."], "members": [{"member": "e⁻ + RuO2 → RuO⁻ + O", "note": "CCSD(T) is unsure, since its triples move it by 0.88 eV for this value. In the reference determinant of B2GP-PLYP-D3(BJ), RuO⁻ is a mixture of spins (⟨S²⟩ is 4.10, against 3.75 for a pure quartet), which makes B2GP-PLYP-D3(BJ) less sure.", "ωB97M-V": 3.91, "PBE0-D3(BJ)": 3.78, "r²SCAN-D4": 3.9, "B2GP-PLYP-D3(BJ)": 4.4, "CCSD(T)": 4.08}, {"member": "e⁻ + RuO2I → RuOI⁻ + O", "note": "ωB97M-V is 0.72 eV from CCSD(T) for this value, so the main value is unsure. CCSD(T) is unsure, since its triples move it by 1.28 eV for this value.", "ωB97M-V": 1.99, "PBE0-D3(BJ)": 2.22, "r²SCAN-D4": 2.94, "B2GP-PLYP-D3(BJ)": 3.06, "CCSD(T)": 2.71}, {"member": "e⁻ + RuO2I2 → RuOI2⁻ + O", "note": "ωB97M-V is 0.73 eV from CCSD(T) for this value, so the main value is unsure. CCSD(T) is unsure, since its triples move it by 1.09 eV for this value.", "ωB97M-V": 0.5, "PBE0-D3(BJ)": 0.89, "r²SCAN-D4": 1.65, "B2GP-PLYP-D3(BJ)": 1.74, "CCSD(T)": 1.23}], "agreement": {"margin": 0.05, "all methods": {"on_each_member's_sign": {"agree": 3, "disagree": 0}, "on_each_pair's_order": {"agree": 3, "disagree": 0}}, "PBE0-D3(BJ) against ωB97M-V": {"on_each_member's_sign": {"agree": 3, "disagree": 0}, "on_each_pair's_order": {"agree": 3, "disagree": 0}, "mean_difference": 0.163, "mean_absolute_difference_as_percent_of_the_mean_size": 11.7, "mean_absolute_difference_in_changes_between_members_as_percent_of_their_mean_size": 15.2}, "r²SCAN-D4 against ωB97M-V": {"on_each_member's_sign": {"agree": 3, "disagree": 0}, "on_each_pair's_order": {"agree": 3, "disagree": 0}, "mean_difference": 0.697, "mean_absolute_difference_as_percent_of_the_mean_size": 33.0, "mean_absolute_difference_in_changes_between_members_as_percent_of_their_mean_size": 34.0}, "B2GP-PLYP-D3(BJ) against ωB97M-V": {"on_each_member's_sign": {"agree": 3, "disagree": 0}, "on_each_pair's_order": {"agree": 3, "disagree": 0}, "mean_difference": 0.933, "mean_absolute_difference_as_percent_of_the_mean_size": 43.8, "mean_absolute_difference_in_changes_between_members_as_percent_of_their_mean_size": 22.0}, "CCSD(T) against ωB97M-V": {"on_each_member's_sign": {"agree": 3, "disagree": 0}, "on_each_pair's_order": {"agree": 3, "disagree": 0}, "mean_difference": 0.54, "mean_absolute_difference_as_percent_of_the_mean_size": 25.3, "mean_absolute_difference_in_changes_between_members_as_percent_of_their_mean_size": 16.4}}}]}